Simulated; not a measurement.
{"formula": "Cs3Rb3SrI8", "space_group": "R-3m", "property": "orbital make-up of the electronic states", "method": {"name": "r²SCAN+rVV10, with Löwdin's projections of the states", "program": "our DFT code", "known_error": "In our tests on 61 crystals, our DFT code and VASP agreed within 0.05 eV on a centre and 1 point on a share nine times in ten, but another choice of orbitals often changes a share by 10 to 60% of itself, and typically moves a centre by 0.1 eV, or by 0.3 for an early metal's d and 0.7 for a metal's p."}, "notes": ["Our DFT code projects the states on free atoms' orbitals, made orthogonal by Löwdin's method, and our own script averages over energy, so counts and shares are approximate.", "A shell's centre is the mean energy of the middle 80% of its filled states, over all its element's atoms, and its marks are the means around their 10% and 90% points. Its count includes its share of the bonds, so a formally empty shell has one too.", "Energies are from the valence-band top, and states are counted down to −17 eV. A shell may have gaps between its marks, so its centre is a mean and needn't be a level. Weight in a distant band can pull a mark far out, and the centre too.", "The shares of the highest filled and the lowest empty state are means over any states that are degenerate with them. Those within 0.3 eV can differ, since a flatter band nearby can outweigh that state.", "The empty d shell of Sr is projected on for the shares, and not for the counts.", "The empty d shell of Cs isn't projected on, so the other atoms' shares take in part of that weight.", "The d shell of Sr is wide enough to take in part of the neighbours' states, so its weight in the filled states can be too high.", "These states are calculated without spin–orbit coupling, which would split Cs 5p, I 5p and Rb 4p.", "The remaining notes are on the crystal's structure and ground state.", "The gap of a halide in r²SCAN+rVV10 is typically 25 to 35% too narrow, by our tests.", "With spin–orbit coupling a gap in r²SCAN+rVV10 is usually too narrow, so it needn't be nearer the real one than the gap without."], "caution": "Some of these results are doubtful; see the notes after them.", "values": {"filled_shells": {"Cs 5p": {"electrons_per_atom": 6.0, "centre_eV": -6.88, "lower_mark_eV": -7.0, "upper_mark_eV": -6.8}, "Rb 4p": {"electrons_per_atom": 6.0, "centre_eV": -9.36, "lower_mark_eV": -9.5, "upper_mark_eV": -9.3}, "I 5p": {"electrons_per_atom": 5.8, "centre_eV": -0.47, "lower_mark_eV": -1.0, "upper_mark_eV": -0.1}}, "shares_within_0.3_eV_of_the_valence_band_top_percent": {"I 5p": 98, "the rest": 2}, "shares_within_0.3_eV_of_the_conduction_band_bottom_percent": {"I 5p": 2, "Sr 4d": 1, "the rest": 97}, "shares_of_the_highest_filled_state_percent": {"I 5p": 99, "the rest": 1}, "shares_of_the_lowest_empty_state_percent": {"the rest": 100}}, "structure": {"cell": {"a": 10.373, "c": 26.476}, "sites": [["Cs", "9d", 0.5, 0, 0.5], ["Rb", "9e", 0.5, 0, 0], ["Sr", "3a", 0, 0, 0], ["I", "6c", 0, 0, 0.2552], ["I", "18h", 0.151, 0.849, 0.0711]], "relaxed_in": "r²SCAN+rVV10", "starting_structure": "a calculated one from the Alexandria database"}, "ground_state": {"method": "r²SCAN+rVV10", "program": "our DFT code", "energy_above_hull_meV_per_atom": 30, "magnetic_order": "none"}, "notes_on_the_results": {"notes": ["The highest energy at which Cs 5p holds most of the states is −6.77 eV, and the next band begins 5.40 eV above that. The highest energy at which Rb 4p holds most of the states is −9.22 eV, and the next band begins 2.25 eV above that.", "The rest of the states lies in shells that aren't named, such as most elements' outer s, or in no orbital, as between the atoms. At the conduction-band bottom it is so large that the named shells are a poor description. Most metals' empty p shells aren't projected on, so their neighbours' counts and shares take in part of that weight."]}, "run_times": {"this_property": ["Our DFT code, r²SCAN+rVV10 single point with density of states, 2 runs (15 atoms, 3×3×3 k-mesh, 7×7×7 k-mesh for the density of states): 62 to 66 s each on 16 vCPUs (Intel Xeon).", "Of these, the runs added for the analysis of the shells (methods run: r²SCAN+rVV10) used 17 vCPU-minutes.", "Of these, the runs added for the analysis of the band edges (methods run: r²SCAN+rVV10) used 18 vCPU-minutes.", "A calculation may also rest on runs that weren't added for it."]}}